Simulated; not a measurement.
{"stack_from_the_bottom_up": "NiAl(110) | about 5 Å of melt-quenched TaN | NiAl(110)", "subject": "The electrical resistance and the adhesion of a thin melt-quenched film between two conductors, as at the floor of a via in a chip's wiring.", "series": ["Conductors on both sides of about 5 Å of melt-quenched TaN (what changes is the conductor)", "Films of melt-quenched TaN between two crystals of NiAl(110) (what changes is the film's thickness)"], "method": {"structure": "Plane-wave PAW r²SCAN in our DFT code, at 0 K, with a smooth cutoff centred on 510 eV and no spin–orbit coupling. The slab has 198 atoms and 93 Å², with vacuum beyond it and a dipole correction. Its crystals share one plane lattice, at which each bulk was relaxed along the normal. Each lead's outer planes keep that bulk's spacing, and the upper ones move as one block. The rest was relaxed with 8 k-points in the plane and 0.2 eV of Gaussian smearing, without spin.", "search": "The film's atoms were placed at random and heated to 5250 K between frozen leads, at a chosen density, on the learned potential PET-MAD-XS. It was cooled at once or within up to 7 ps (with every mass set to 40 u), and then briefly warmed to 700 K with the leads and its thickness free. Of 45 such quenches, PET-MAD picked the lowest that kept both leads whole and were nowhere much ordered, or else the least ordered. r²SCAN relaxed 3, which can order one further, and its lowest is given. So they're small samples of a very fast quench, chosen against order, and neither the film's lowest form nor a deposited film.", "resistance": "Landauer transmission at zero bias between two semi-infinite perfect crystals, from plane-wave PAW DFT in our DFT code, in r²SCAN, PBEsol and LAK (the meta-GGA of Lebeda, Aschebrock and Kümmel), all on one structure. The junction's potential comes from a slab of 358 atoms, with about 15 Å or more of each crystal, k-points that span 38 Å or more, a Gaussian smearing of 0.1 eV and no search for lower electronic states. Each crystal's potential comes from a bulk run of its own. The plane waves fade out smoothly around 510 eV in r²SCAN, 480 eV in PBEsol and 570 eV in LAK. The conductance per area, G, is averaged over the electrons' energies at 300 K, with the atoms at rest, and is summed over 52 inequivalent k-points in r²SCAN, on a fixed mesh of 10×10. With G₁ and G₂ the perfect crystals' ballistic conductances, the specific resistance is 1/G − (1/G₁ + 1/G₂)/2, a formula that takes the arriving electrons' directions to be randomised. 1 fΩ m² is 10⁻¹⁵ Ω m².", "adhesion": "The stack is parted at the weakest rigid cut that was found, which may run through the film, along one of its faces or just inside a lead. The rigid work of separation leaves each half's atoms as they were. The potentials ranked 92 partings, and r²SCAN their best. The relaxed work is the same cut's, and is lowered by any energy that the quenched film frees by rearranging, so that cut or another may relax to much less. The whole film is also parted rigidly from each lead, which strips off any of its light atoms that have bonded to that lead, and can leave one with no neighbour. Each half keeps the stack's plane lattice, and for the relaxed work was shaken and relaxed by r²SCAN, with no search for reconstructions. The energies are single points with 20 k-points and 0.15 eV of smearing, extrapolated to none, each with a search for lower electronic states, which tries other magnetic orders in r²SCAN only. PBEsol and RPBE use r²SCAN's structures, scaled evenly to their own mean volume of the two leads."}, "checks_and_errors": {"resistance": "This method missed its lab check. On sharp joins of 27 pairs of elemental metals, the main method differed from the resistances measured in cold, mostly sputtered multilayers by a factor of 1.8 on average, with 16 too high, and several off by over threefold. A magnet counted by a quarter of the sum of its two spins' resistances. Without the 4 pairs that mix most in those samples the mean factor was 1.6. Where two pairs' measurements differ by over 75%, it ordered them rightly 83% of the time. Through a layer of h-BN it was many orders of magnitude under the one measurement, whose transferred sheet may not have been in clean contact. We found no usable measurement for a conducting liner, a residue or a compound's join. As a second code, SIESTA with TBtrans repeated 88 of our smaller junctions in PBEsol, on the same structures and by the same formula. Of those, 53 had a liner or residue, and 81 were drawn at random. It gave no result on 2 more. It hadn't finished 2 more. Our DFT code's whole resistance differed from SIESTA's by a median 1.9%, and by at most 17%.", "adhesion": "Works of adhesion missed our lab check, on 12 similar pairs, nearly all with Cu. Clean cells at 0 K differed from the measurements, most of which were made hot, by 99% of their size on average (10 too high).", "our_tests_of_these_stacks": "In 12 stacks without a quenched film, longer leads with refined k-points moved the resistance by under 4%, but by 9% through graphene, and in eight denser k-points moved the work by under 1%. The other samples show how much the arrangement matters. No wider repeat or slower quench was tried.", "limits": "Each sample is one small periodic patch, whose atoms are at rest. Semilocal functionals can make an oxide or a nitride conduct too well."}, "layers_in_r²SCAN": {"lower NiAl": {"crystal": "CsCl type", "surface_cells": 8, "principal_strains_in_the_plane_percent": [0.0, 0.0], "strain_along_the_normal_percent": 0.0}, "TaN": {"atoms": {"Ta": 19, "N": 19}, "atoms_per_nm2": 41.0, "range_of_their_heights_A": 3.58}, "upper NiAl": {"crystal": "CsCl type", "surface_cells": 8, "principal_strains_in_the_plane_percent": [0.0, 0.0], "strain_along_the_normal_percent": 0.0, "least_angle_between_its_closest_rows_and_those_of_the_crystal_below_deg": 0}}, "resistance": {"by_method": {"r²SCAN": {"specific_resistance_fOhm_m2": 2.73, "conductance_per_fOhm_m2": 0.2706, "perfect_crystal's_ballistic_conductance_per_fOhm_m2": 1.03, "percent_of_channels_reflected": 73.8, "change_in_the_resistance_on_every_other_k_point_percent": -0.2}, "PBEsol": {"specific_resistance_fOhm_m2": 2.54, "conductance_per_fOhm_m2": 0.286, "perfect_crystal's_ballistic_conductance_per_fOhm_m2": 1.05, "percent_of_channels_reflected": 72.7, "change_in_the_resistance_on_every_other_k_point_percent": -0.4}, "LAK": {"specific_resistance_fOhm_m2": 2.92, "conductance_per_fOhm_m2": 0.2569, "perfect_crystal's_ballistic_conductance_per_fOhm_m2": 1.02, "percent_of_channels_reflected": 74.9, "change_in_the_resistance_on_every_other_k_point_percent": 0.2}}, "range_across_methods_as_percent_of_their_mean": 13.8, "what_it_adds_to_a_via_of_10_by_10_nm_in_r²SCAN_ohm": 27.3}, "adhesion": {"the weakest cut": {"rigid_work_of_separation_J_m2": {"r²SCAN": 2.78, "PBEsol": 2.96, "RPBE": 2.25}, "relaxed_work_of_separation_J_m2": {"r²SCAN": 1.99, "PBEsol": 2.19, "RPBE": 1.5}, "where": "The cut parts the whole film cleanly from the lower lead.", "work_functions_of_the_relaxed_faces_in_r²SCAN_eV": {"lower half": 4.85, "upper half": 3.85}}, "lower NiAl | TaN": {"rigid_work_of_parting_the_whole_film_from_that_lead_J_m2": {"r²SCAN": 2.78, "PBEsol": 2.96, "RPBE": 2.25}}, "TaN | upper NiAl": {"rigid_work_of_parting_the_whole_film_from_that_lead_J_m2": {"r²SCAN": 3.23, "PBEsol": 3.39, "RPBE": 2.68}}}, "other_samples": [{"r²SCAN_energy_over_the_given_form_J_m2": 0.056, "r²SCAN_specific_resistance_fOhm_m2": 2.54, "r²SCAN_rigid_work_of_separation_J_m2": 3.14, "r²SCAN_relaxed_work_of_separation_J_m2": 2.27, "notes": ["The film is disordered, apart from any layering.", "The cut parts the whole film cleanly from the upper lead.", "As the halves relaxed, 19 of the film's 38 atoms moved by over 0.5 Å, and the furthest went 1.1 Å."]}, {"r²SCAN_energy_over_the_given_form_J_m2": 0.119, "r²SCAN_specific_resistance_fOhm_m2": 2.78, "r²SCAN_rigid_work_of_separation_J_m2": 2.9, "r²SCAN_relaxed_work_of_separation_J_m2": 2.13, "notes": ["The film is disordered, apart from any layering.", "The cut parts the whole film cleanly from the upper lead.", "As the halves relaxed, 1 of the film's 38 atoms moved by over 0.5 Å, and the furthest went 0.9 Å."]}], "with_copper_for_comparison": {"Cu(111) | about 5 Å of melt-quenched TaN | Cu(111)": {"specific_resistance_fOhm_m2": {"r²SCAN": 2.07, "PBEsol": 1.98, "LAK": 2.16}, "rigid_work_of_separation_J_m2": {"r²SCAN": 2.69, "PBEsol": 2.87, "RPBE": 1.98}, "notes": ["The cut parts the whole film cleanly from the upper lead."]}}, "bonds_and_charges_in_r²SCAN": {"TaN": {"its_atoms": {"Ta": {"atoms": 19, "mean_bader_charge_e": 1.71}, "N": {"atoms": 19, "mean_bader_charge_e": -1.71}}, "their_neighbours": {"N-N": {"shortest_A": 2.53}, "N-Al": {"shortest_A": 1.95, "within_2.3_A": {"for_each_atom": 0.3, "mean_A": 2.02}}, "N-Ni": {"shortest_A": 1.94, "within_2.41_A": {"for_each_atom": 0.1, "mean_A": 1.97}}, "N-Ta": {"shortest_A": 1.97, "within_2.59_A": {"for_each_atom": 4.3, "mean_A": 2.15}}, "Ta-N": {"shortest_A": 1.97, "within_2.59_A": {"for_each_atom": 4.3, "mean_A": 2.15}}, "Ta-Al": {"shortest_A": 2.7, "within_3.19_A": {"for_each_atom": 1.4, "mean_A": 2.97}}, "Ta-Ni": {"shortest_A": 2.47, "within_3.3_A": {"for_each_atom": 1.6, "mean_A": 2.88}}, "Ta-Ta": {"shortest_A": 2.77, "within_3.48_A": {"for_each_atom": 6.1, "mean_A": 3.07}}}, "the_leads'_atoms_that_it_touches_beyond_that_range": {"Al": {"atoms": 16, "mean_bader_charge_e": 1.69}, "Ni": {"atoms": 16, "mean_bader_charge_e": -1.71}}}, "the leads' deeper relaxed planes": {"lower NiAl": {"Al": {"atoms": 16, "mean_bader_charge_e": 1.92}, "Ni": {"atoms": 16, "mean_bader_charge_e": -1.94}}, "upper NiAl": {"Ni": {"atoms": 16, "mean_bader_charge_e": -1.88}, "Al": {"atoms": 16, "mean_bader_charge_e": 1.92}}}, "net_bader_charge_e_per_nm2": {"lower NiAl": 0.4, "TaN": 0.0, "upper NiAl": -0.4}}, "notes": ["The film is disordered, apart from any layering: in its most ordered slice of 16 heavy atoms, the strongest Bragg peak off the normal has 0.68 of a lattice's amplitude, against 0.62 for random places.", "Of its 19 N atoms, the lower lead bonds to 4 and the upper to 3. So its formula is only what was put in, and its own metal has less N to itself than in bulk TaN.", "As the halves relaxed, 2 of the film's 38 atoms moved by over 0.5 Å, and the furthest went 0.7 Å.", "r²SCAN found moments of up to 0.3 μB in the upper half, 0.5 μB in the rigid lower half and 0.9 μB in the rigid upper half, counting the slab's far faces.", "PBEsol found moments of up to 0.3 μB in the rigid upper half, counting the slab's far faces.", "RPBE found moments of up to 0.7 μB in the rigid upper half, counting the slab's far faces."], "structure": {"about": "The relaxed slab. Its first 32 atoms and its next 32 are perfect crystal, which the lower and the upper lead continue.", "cell_A": [[9.9204, 0.0, 0.0], [3.3068, 9.353, 0.0], [0.0, 0.0, 37.0]], "atoms_A": [["Al", 9.094, 4.676, 8.525], ["Al", 2.48, 7.015, 8.525], ["Al", 2.48, 0.0, 8.525], ["Al", 5.787, 2.338, 8.525], ["Al", 0.827, 2.338, 8.525], ["Al", 4.133, 4.676, 8.525], ["Al", 7.44, 7.015, 8.525], ["Al", 7.44, 0.0, 8.525], ["Ni", 6.614, 4.676, 8.525], ["Ni", 9.92, 7.015, 8.525], ["Ni", 0.0, 0.0, 8.525], ["Ni", 3.307, 2.338, 8.525], ["Ni", 8.267, 2.338, 8.525], ["Ni", 1.653, 4.676, 8.525], ["Ni", 4.96, 7.015, 8.525], ["Ni", 4.96, 0.0, 8.525], ["Al", 7.44, 3.507, 6.5], ["Al", 10.747, 5.846, 6.5], ["Al", 4.133, 8.184, 6.5], ["Al", 4.133, 1.169, 6.5], ["Al", 9.094, 1.169, 6.5], ["Al", 2.48, 3.507, 6.5], ["Al", 5.787, 5.846, 6.5], ["Al", 9.094, 8.184, 6.5], ["Ni", 4.96, 3.507, 6.5], ["Ni", 8.267, 5.846, 6.5], ["Ni", 11.574, 8.184, 6.5], ["Ni", 1.653, 1.169, 6.5], ["Ni", 6.614, 1.169, 6.5], ["Ni", 9.92, 3.507, 6.5], ["Ni", 3.307, 5.846, 6.5], ["Ni", 6.614, 8.184, 6.5], ["Ni", 4.586, 6.621, 28.131], ["Ni", 11.2, 4.283, 28.131], ["Ni", 7.893, 1.945, 28.131], ["Ni", 7.893, 8.959, 28.131], ["Ni", 12.853, 8.959, 28.131], ["Ni", 9.546, 6.621, 28.131], ["Ni", 6.24, 4.283, 28.131], ["Ni", 2.933, 1.945, 28.131], ["Al", 12.027, 6.621, 28.131], ["Al", 8.72, 4.283, 28.131], ["Al", 5.413, 1.945, 28.131], ["Al", 5.413, 8.959, 28.131], ["Al", 10.373, 8.959, 28.131], ["Al", 7.066, 6.621, 28.131], ["Al", 3.76, 4.283, 28.131], ["Al", 10.373, 1.945, 28.131], ["Ni", 2.933, 5.452, 30.156], ["Ni", 9.546, 3.114, 30.156], ["Ni", 6.24, 0.776, 30.156], ["Ni", 6.24, 7.79, 30.156], ["Ni", 11.2, 7.79, 30.156], ["Ni", 7.893, 5.452, 30.156], ["Ni", 4.586, 3.114, 30.156], ["Ni", 1.279, 0.776, 30.156], ["Al", 10.373, 5.452, 30.156], ["Al", 7.066, 3.114, 30.156], ["Al", 3.76, 0.776, 30.156], ["Al", 3.76, 7.79, 30.156], ["Al", 8.72, 7.79, 30.156], ["Al", 5.413, 5.452, 30.156], ["Al", 2.106, 3.114, 30.156], ["Al", 8.72, 0.776, 30.156], ["Al", 4.204, 8.206, 14.739], ["Al", 4.271, 1.03, 14.628], ["Al", 7.401, 3.493, 14.469], ["Al", 10.689, 5.964, 14.446], ["Al", 5.756, 5.781, 14.706], ["Al", 9.132, 8.126, 14.383], ["Al", 9.107, 1.245, 14.698], ["Al", 2.449, 3.671, 14.681], ["Ni", 11.642, 8.248, 15.215], ["Ni", 1.765, 1.308, 14.79], ["Ni", 4.902, 3.385, 14.739], ["Ni", 8.209, 5.793, 14.348], ["Ni", 3.275, 5.96, 14.572], ["Ni", 6.655, 8.019, 14.483], ["Ni", 6.712, 1.15, 14.515], ["Ni", 9.889, 3.688, 14.558], ["Al", 12.384, 7.072, 12.628], ["Al", 2.473, 0.029, 12.64], ["Al", 5.777, 2.346, 12.591], ["Al", 9.077, 4.625, 12.471], ["Al", 4.132, 4.68, 12.656], ["Al", 7.401, 7.01, 12.447], ["Al", 10.791, 9.301, 12.59], ["Al", 0.846, 2.344, 12.643], ["Ni", 9.851, 6.949, 12.408], ["Ni", 0.028, 0.015, 12.651], ["Ni", 3.304, 2.352, 12.695], ["Ni", 6.563, 4.69, 12.514], ["Ni", 1.659, 4.696, 12.578], ["Ni", 4.927, 7.037, 12.608], ["Ni", 4.985, 0.013, 12.531], ["Ni", 8.296, 2.274, 12.549], ["Al", 10.757, 5.804, 10.508], ["Al", 4.117, 8.193, 10.573], ["Al", 4.125, 1.203, 10.567], ["Al", 7.435, 3.486, 10.537], ["Al", 2.494, 3.5, 10.58], ["Al", 5.758, 5.869, 10.536], ["Al", 9.072, 8.197, 10.499], ["Al", 9.103, 1.131, 10.556], ["Ni", 8.259, 5.833, 10.493], ["Ni", 11.551, 8.149, 10.557], ["Ni", 1.665, 1.177, 10.554], ["Ni", 4.965, 3.535, 10.571], ["Ni", 9.933, 3.444, 10.536], ["Ni", 3.299, 5.845, 10.592], ["Ni", 6.577, 8.238, 10.535], ["Ni", 6.607, 1.161, 10.556], ["Ni", 6.241, 0.939, 22.323], ["Ni", 6.236, 7.819, 22.162], ["Ni", 2.895, 5.346, 22.124], ["Ni", 9.547, 3.003, 21.821], ["Ni", 4.656, 3.164, 22.207], ["Ni", 1.247, 0.717, 22.283], ["Ni", 11.365, 7.758, 22.1], ["Ni", 7.774, 5.617, 21.692], ["Al", 3.715, 0.874, 22.153], ["Al", 3.799, 7.809, 22.045], ["Al", 10.341, 5.489, 22.048], ["Al", 7.101, 3.136, 21.852], ["Al", 2.023, 3.092, 22.134], ["Al", 8.698, 0.742, 21.98], ["Al", 8.824, 7.895, 21.977], ["Al", 5.337, 5.514, 21.705], ["Ni", 7.951, 8.94, 24.073], ["Ni", 4.67, 6.579, 24.025], ["Ni", 11.176, 4.32, 24.102], ["Ni", 7.887, 2.015, 24.046], ["Ni", 2.889, 1.943, 24.153], ["Ni", 12.905, 8.956, 24.123], ["Ni", 9.591, 6.65, 24.034], ["Ni", 6.256, 4.313, 23.987], ["Al", 5.457, 8.921, 24.171], ["Al", 12.08, 6.612, 24.104], ["Al", 8.708, 4.311, 23.911], ["Al", 5.394, 1.993, 24.196], ["Al", 10.315, 1.998, 24.088], ["Al", 10.444, 8.958, 24.088], ["Al", 7.128, 6.593, 24.012], ["Al", 3.758, 4.283, 24.133], ["Ni", 6.301, 7.757, 26.117], ["Ni", 2.951, 5.467, 26.137], ["Ni", 9.502, 3.162, 26.065], ["Ni", 6.25, 0.772, 26.126], ["Ni", 1.266, 0.782, 26.099], ["Ni", 11.253, 7.817, 26.111], ["Ni", 7.892, 5.439, 26.055], ["Ni", 4.541, 3.106, 26.165], ["Al", 3.804, 7.777, 26.113], ["Al", 10.372, 5.477, 26.103], ["Al", 7.051, 3.135, 26.09], ["Al", 3.763, 0.756, 26.128], ["Al", 8.721, 0.808, 26.104], ["Al", 8.755, 7.779, 26.099], ["Al", 5.431, 5.439, 26.088], ["Al", 2.071, 3.133, 26.128], ["Ta", 3.424, 2.259, 17.059], ["Ta", 8.485, 2.246, 19.154], ["Ta", 6.481, 2.348, 16.956], ["Ta", 6.816, 8.488, 19.853], ["N", 2.484, 4.119, 16.588], ["N", 3.592, 1.133, 20.165], ["N", 2.057, 2.73, 18.693], ["N", 10.972, 6.348, 19.256], ["Ta", 4.484, 4.828, 17.317], ["N", 11.431, 8.191, 17.205], ["N", 6.506, 4.6, 17.2], ["N", 3.539, 6.577, 17.71], ["Ta", 11.493, 5.912, 17.139], ["Ta", 8.486, 4.71, 16.856], ["Ta", 9.411, 8.523, 17.034], ["Ta", 10.997, 8.611, 19.466], ["N", 6.803, 0.812, 18.316], ["N", 7.564, 7.708, 18.032], ["N", 9.429, 0.455, 19.165], ["N", 4.802, 5.248, 19.662], ["N", 5.184, 8.71, 18.76], ["N", 9.475, 6.404, 17.01], ["Ta", 6.353, 8.767, 16.843], ["Ta", 10.659, 4.17, 19.59], ["Ta", 3.008, 6.261, 19.728], ["N", 8.958, 8.524, 20.14], ["Ta", 5.621, 1.389, 19.92], ["Ta", 3.458, 8.574, 17.573], ["Ta", 1.304, 1.19, 19.853], ["Ta", 6.533, 4.329, 19.296], ["N", 4.657, 0.719, 16.626], ["Ta", 10.634, 2.818, 16.998], ["Ta", 3.596, 3.485, 19.905], ["N", 8.623, 4.497, 19.043], ["N", 4.96, 2.905, 18.387], ["N", 1.642, 1.006, 16.706], ["Ta", 8.924, 6.597, 19.122], ["N", 8.589, 2.517, 17.078]]}, "run_times": ["r²SCAN relaxation of a bulk crystal, in our DFT code (2 atoms): 10 s on 8 vCPUs (AMD EPYC).", "r²SCAN relaxation of the bulk crystals on their common plane lattice, in our DFT code (2 atoms): 12 s on 16 vCPUs (AMD EPYC).", "melting and quenching of the film with the learned potentials PET-MAD-XS and PET-MAD (198 atoms): 1,733 s on 16 vCPUs (AMD EPYC).", "r²SCAN relaxation of the stack, in our DFT code, 3 runs (198 atoms): 400 to 2,455 s each on 32 vCPUs (AMD EPYC, Intel Xeon).", "r²SCAN single point, in our DFT code, 14 runs (80 to 198 atoms): 38 to 187 s each on one H100.", "search for the weakest rigid cut with the learned potentials PET-MAD-XS and PET-MAD, 3 runs (198 atoms): 164 to 170 s each on 16 vCPUs (AMD EPYC).", "r²SCAN single point, in our DFT code, 9 runs (64 to 80 atoms): 705 to 2,130 s each on 16 vCPUs (AMD EPYC, Intel Xeon).", "r²SCAN relaxation of one of the parted halves, in our DFT code, 3 runs (80 atoms): 163 to 338 s each on 16 vCPUs (AMD EPYC, Intel Xeon).", "PBEsol relaxation of a bulk crystal, in our DFT code (2 atoms): 7 s on 16 vCPUs (AMD EPYC).", "PBEsol single point, in our DFT code, 2 runs (80 atoms): 318 to 328 s each on 16 vCPUs (AMD EPYC 9R45).", "RPBE relaxation of a bulk crystal, in our DFT code (2 atoms): 10 s on 16 vCPUs (AMD EPYC).", "RPBE single point, in our DFT code, 2 runs (80 atoms): 366 to 1,123 s each on 16 vCPUs (AMD EPYC, Intel Xeon).", "r²SCAN relaxation of one of the parted halves, in our DFT code, 3 runs (118 atoms): 30 to 42 s each on one H100.", "PBEsol single point, in our DFT code, 5 runs (80 to 198 atoms): 17 to 65 s each on one H100.", "RPBE single point, in our DFT code, 5 runs (80 to 198 atoms): 19 to 57 s each on one H100.", "r²SCAN transmission in our DFT code, 3 runs (358 atoms): 158 to 176 s each on one H100.", "PBEsol transmission in our DFT code (358 atoms): 163 s on one H100.", "LAK transmission in our DFT code (358 atoms): 192 s on one H100.", "r²SCAN single point, in our DFT code, in which at least one calculation stopped for want of memory: 1,104 s on 16 vCPUs (Intel Xeon)."]}